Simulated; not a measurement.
{"formula": "BaSr2TeO6", "space_group": "P2_1/c", "property": "refractive index and optical absorption", "method": {"name": "r²SCAN by independent particles, moved to HSE06's gap, without excitons, local fields, phonons or spin–orbit coupling", "program": "dft", "known_error": "In our tests on 54 crystals with direct gaps over 1.2 eV, it missed the refractive index measured below the gap by 3% on average, while Abbe numbers were about a quarter too high, and absorption near the edge was often only half the measured."}, "notes": ["If p, d or f levels of Te form a band edge, spin–orbit coupling mixes them, which can brighten a weak or forbidden transition, though not one that parity forbids.", "The remaining notes are on the crystal's structure and ground state.", "The gap in r²SCAN is typically 20 to 30% too narrow, by our tests."], "structure": {"cell": {"a": 5.91, "b": 6.292, "c": 10.334, "beta": 124.14}, "sites": [["Ba", "2a", 0, 0, 0], ["Sr", "4e", 0.2232, 0.0438, 0.7365], ["Te", "2d", 0.5, 0, 0.5], ["O", "4e", 0.1942, 0.1632, 0.4657], ["O", "4e", 0.2591, 0.7477, 0.9115], ["O", "4e", 0.4085, 0.0814, 0.2945]], "relaxed_in": "r²SCAN", "starting_structure": "a calculated one from the Alexandria database"}, "values": {"refractive_index_at_long_wavelengths": 1.83, "electronic_permittivity": 3.35, "refractive_index_at_589_nm": 1.86, "refractive_index_at_589_nm_by_polarisation": {"nearly perpendicular to the ab plane": 1.84, "at 3° from a": 1.86, "along b": 1.87}, "birefringence_at_long_wavelengths": 0.028, "birefringence_at_589_nm": 0.03, "abbe_number": 46, "onset_of_direct_absorption_at_1_per_μm_eV": 5.53, "onset_above_band_gap_eV": 0.59, "onset_of_direct_absorption_at_10_per_μm_eV": 6.05, "direct_absorption_at_589_nm_per_μm": 0, "efficiency_of_an_ideal_solar_cell_0.5_μm_thick_by_direct_absorption_percent": 0.0}, "ground_state": {"method": "r²SCAN", "program": "dft", "energy_above_hull_meV_per_atom": 78, "magnetic_order": "none"}, "notes_on_the_results": {"notes": ["Every transition is moved up by 1.07 eV, which makes the least direct gap 5.24 eV, as in HSE06. The band gap in HSE06 is 4.94 eV, and without phonons nothing is absorbed between the two.", "The transition across r²SCAN's least direct gap, at Γ, is forbidden or nearly so: its Kane energy 2|p|²/m is under 0.01 eV. The first transition at that point whose mean Kane energy is 1 eV or more lies 0.53 eV higher.", "The polarisations' onsets lie close together: their spread, from where one reaches 1 per μm to where all do, is 0.02 eV.", "Up to 12 eV, the mean ε₂, smoothed by 0.1 eV, has peaks of 2.0 at 6.6 eV and 6.2 at 10.1 eV.", "The onsets share the error of HSE06's gap. In our tests on crystals other than halides to which it gave 4 to 6 eV, HSE06 missed 14 measured band gaps by 0.4 eV on average, nearly always too narrow, and 28 edges of absorption by as much, either way."]}, "run_times": {"this_property": ["HSE06 single point with band energies (20 atoms, 24 k-points, bands at 5 k-points): 22 s on 16 vCPUs (AMD EPYC).", "r²SCAN single point with independent-particle optics (20 atoms, 60 k-points, 178 bands, k·p interpolation between the k-points): 1.9 min on 4 vCPUs (AMD EPYC).", "r²SCAN single point with independent-particle optics (20 atoms, 60 k-points, 1 k-point for the optics, 67 empty bands): 32 s on 4 vCPUs (AMD EPYC).", "Together these used 16 vCPU-minutes."]}}